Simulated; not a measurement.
{"formula": "C10H21ClN2O", "space_group": "P2_1", "property": "effective masses", "method": {"name": "r²SCAN+rVV10 without spin–orbit coupling or phonons, as the bare bands' conductivity masses, averaged over each edge's carriers at 300 K", "program": "The DFT code and BoltzTraP2 26.3.1"}, "notes": ["A carrier's mass is the harmonic mean over directions.", "The distance to the next band is the least at one k-point, among the states within 0.1 eV of the edge.", "Values are capped at 50 mₑ. A heavier mass is only rough, and the interpolation's noise can make it far too light.", "Coordinates of k are in the reciprocal axes of the conventional cell.", "The remaining notes are on the crystal's structure and ground state.", "In a crystal of molecules, the gap in r²SCAN+rVV10 was typically 35 to 45% narrower than by G₀W₀ in our tests."], "values": {"electron_mass_mₑ": 6.2, "electron_masses_by_direction_mₑ": {"along a": 2.1, "along b": 49, "normal to the ab plane": "over 50"}, "electron_density_of_states_mass_mₑ": 11, "effective_density_of_conduction_states_at_300_K_per_cm3": 8.8e+20, "conduction_bottom_at": "zone-boundary point k = (0.5, 0, 0)", "distance_to_the_next_conduction_band_eV": 0.0, "hole_mass_mₑ": 3.9, "hole_masses_by_direction_mₑ": {"along a": 1.6, "along b": 6.9, "normal to the ab plane": "over 50"}, "hole_density_of_states_mass_mₑ": 5.0, "effective_density_of_valence_states_at_300_K_per_cm3": 2.8e+20, "valence_top_at": "zone-boundary point k = (0.5, 0, −0.5)", "distance_to_the_next_valence_band_eV": 0.0}, "structure": {"cell": {"a": 5.26, "b": 11.459, "c": 9.775, "beta": 102.81}, "sites": [["C", "2a", 0.0206, 0, 0.2876], ["C", "2a", 0.0498, 0.9105, 0.0618], ["C", "2a", 0.072, 0.5962, 0.5034], ["C", "2a", 0.0906, 0.8066, 0.8492], ["C", "2a", 0.1314, 0.4697, 0.8589], ["C", "2a", 0.1603, 0.0367, 0.5838], ["C", "2a", 0.2178, 0.6737, 0.442], ["C", "2a", 0.2486, 0.4544, 0.1666], ["C", "2a", 0.4157, 0.3134, 0.562], ["C", "2a", 0.4392, 0.7344, 0.5181], ["H", "2a", 0.0242, 0.2652, 0.2446], ["H", "2a", 0.0768, 0.9198, 0.3474], ["H", "2a", 0.1293, 0.9422, 0.5842], ["H", "2a", 0.1463, 0.8352, 0.1197], ["H", "2a", 0.118, 0.526, 0.177], ["H", "2a", 0.1956, 0.9719, 0.0407], ["H", "2a", 0.2006, 0.0467, 0.2817], ["H", "2a", 0.1562, 0.6872, 0.3299], ["H", "2a", 0.2083, 0.7434, 0.9189], ["H", "2a", 0.2017, 0.0696, 0.691], ["H", "2a", 0.215, 0.2975, 0.0519], ["H", "2a", 0.2177, 0.8733, 0.8214], ["H", "2a", 0.2134, 0.5491, 0.9131], ["H", "2a", 0.2065, 0.2985, 0.5257], ["H", "2a", 0.2934, 0.4114, 0.8528], ["H", "2a", 0.3323, 0.0512, 0.5405], ["H", "2a", 0.292, 0.6179, 0.6954], ["H", "2a", 0.3323, 0.4143, 0.2674], ["H", "2a", 0.4015, 0.4872, 0.118], ["H", "2a", 0.4691, 0.2988, 0.6751], ["H", "2a", 0.5475, 0.9047, 0.4599], ["O", "2a", 0.4785, 0.2254, 0.3512], ["N", "2a", 0.0932, 0.3636, 0.0765], ["N", "2a", 0.135, 0.5722, 0.6403], ["Cl", "2a", 0.3319, 0.1672, 0.9392]], "relaxed_in": "r²SCAN+rVV10", "starting_structure": "a measured one from the Crystallography Open Database"}, "ground_state": {"method": "r²SCAN+rVV10", "program": "dft", "energy_above_hull_meV_per_atom": 116, "magnetic_order": "none"}, "notes_on_the_results": {"notes": ["The conduction band comes within 0.02 eV of its bottom at the zone-boundary point k = (0.5, 0, −0.5) too.", "Electrons, whose edge lies at the zone-boundary point k = (0.5, 0, 0): 2.15 mₑ along a, 49.1 along b and 6100 normal to the ab plane, with a harmonic mean of 6.18. Their band comes within 0.02 eV of that edge at the zone-boundary point k = (0.5, 0, −0.5), where the gap counts as direct. Their density-of-states mass, with all bands and valleys, is 10.7 mₑ. At the edge's own wavevector, the next band lies 0.02 eV higher. Among the states within 0.1 eV of the edge, that vertical distance falls to zero.", "Holes, whose edge lies at the zone-boundary point k = (0.5, 0, −0.5): 1.59 mₑ along a, 6.91 along b and 320 normal to the ab plane, with a harmonic mean of 3.86. Their density-of-states mass, with all bands and valleys, is 5.02 mₑ. At the edge's own wavevector, the next band lies 0.11 eV lower. Among the states within 0.1 eV of the edge, that vertical distance falls to zero.", "The remaining notes are on the crystal's structure and ground state.", "Its volume ends 5% smaller than in the measured structure from which it began. The calculation leaves out thermal and zero-point expansion."], "on_the_method": {"known_error": "We have no test on crystals of molecules or on bands as narrow as its electrons' and holes', whose masses depend strongly on the functional, and whose real carriers often hop as small polarons."}}, "run_times": {"this_property": ["r²SCAN+rVV10 single point with band energies, 6 runs (70 atoms, 20 k-points): from 8 s (bands at 1 k-point) to 1.8 min (bands at 320 k-points) on 16 vCPUs (AMD EPYC), summing to 5.0 min.", "BoltzTraP2, band interpolation and Boltzmann transport (70 atoms, 4 bands, 241 irreducible k-points): 3 s on 4 vCPUs (AMD EPYC).", "Together these used 80 vCPU-minutes."]}}